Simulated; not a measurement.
{"formula": "SrAgP", "space_group": "P6_3/mmc", "property": "Seebeck coefficient against doping and temperature", "of": {"carriers": "electrons"}, "method": {"name": "Boltzmann equation at a constant relaxation time, on HSE06's bands with spin–orbit coupling, as our own script fitted them to its levels and r²SCAN's", "program": "The DFT code and BoltzTraP2 26.3.1", "known_error": "In our tests on 16 doped crystals with gaps under 1 eV in r²SCAN, it missed 66 measured coefficients by 20 μV/K in the median, and nine in ten by under 70. Our checks add no k-points between the lines that a note describes, so a value can occasionally be off by several times what they show, above all where many bands cross near an edge, as in a supercell."}, "notes": ["Each mass is that of one parabolic band with as many electrons and the same conductivity or Seebeck coefficient. Those are of the electrons alone, and count the undoped crystal's own among them.", "The values without an axis are for grains of all orientations side by side.", "While one sign of carrier conducts, the coefficient depends on how the relaxation time changes with energy, and not on its length. The second set of values has scattering in proportion to the density of states, which in doped crystals missed measurements by more, nearly always falling short, and sometimes had the wrong sign.", "Doping only moves the Fermi level in the static crystal's bands, which is crude at 10²¹ per cm³. Phonon drag and polarons are left out, and whether the crystal can be so doped or so heated isn't calculated."], "caution": "Some of these results are doubtful; see the notes after them.", "structure": {"cell": {"a": 4.407, "c": 8.321}, "sites": [["Sr", "2a", 0, 0, 0], ["Ag", "2c", "1/3", "2/3", 0.25], ["P", "2d", "1/3", "2/3", 0.75]], "relaxed_in": "r²SCAN", "starting_structure": "a measured one from the Crystallography Open Database"}, "values": {"net_doping_per_cm3": [1e+18, 1e+19, 1e+20, 1e+21], "seebeck_coefficient_microvolt_per_K": {"300 K": [-515, -350, -224, -96], "600 K": [-718, -521, -330, -159], "900 K": [-442, -579, -387, -201]}, "seebeck_coefficient_with_scattering_by_density_of_states_microvolt_per_K": {"300 K": [-298, -118, 34, -22], "600 K": [-481, -284, -97, -11], "900 K": [33, -363, -185, -51]}, "seebeck_coefficient_by_axis_microvolt_per_K": {"a": {"300 K": [-513, -348, -225, -98], "600 K": [-718, -521, -331, -158], "900 K": [-420, -576, -385, -197]}, "c": {"300 K": [-529, -358, -221, -82], "600 K": [-716, -519, -328, -163], "900 K": [-592, -596, -403, -224]}}, "conductivity_over_relaxation_time_1e18_per_ohm_m_s": {"300 K": [0.068, 0.61, 4.7, 38], "600 K": [0.041, 0.41, 4.0, 36], "900 K": [0.051, 0.36, 3.6, 34]}, "conductivity_over_relaxation_time_by_axis_1e18_per_ohm_m_s": {"a": {"300 K": [0.089, 0.79, 6.0, 49], "600 K": [0.053, 0.53, 5.1, 46], "900 K": [0.066, 0.47, 4.6, 43]}, "c": {"300 K": [0.028, 0.26, 2.1, 15], "600 K": [0.017, 0.17, 1.7, 14], "900 K": [0.02, 0.15, 1.5, 15]}}, "undoped_seebeck_coefficient_microvolt_per_K": {"600 K": 387, "900 K": 268}, "undoped_seebeck_coefficient_with_scattering_by_density_of_states_microvolt_per_K": {"600 K": 530, "900 K": 456}, "undoped_seebeck_coefficient_by_axis_microvolt_per_K": {"a": {"600 K": 413, "900 K": 290}, "c": {"600 K": null, "900 K": null}}, "undoped_conductivity_over_relaxation_time_1e18_per_ohm_m_s": {"600 K": 0.0012, "900 K": 0.049}, "undoped_conductivity_over_relaxation_time_by_axis_1e18_per_ohm_m_s": {"a": {"600 K": 0.0016, "900 K": 0.067}, "c": {"600 K": 0.00033, "900 K": 0.014}}, "undoped_carriers_of_each_sign_per_cm3": {"600 K": 7100000000000000.0, "900 K": 3.3e+17}, "fermi_level_above_the_conduction_band_bottom_eV": {"300 K": [-0.05, 0.01, 0.08, 0.18], "600 K": [-0.24, -0.12, 0.01, 0.16], "900 K": [-0.44, -0.27, -0.08, 0.12]}, "conductivity_mass_in_electron_masses": {"300 K": [0.41, 0.46, 0.6, 0.74], "600 K": [0.68, 0.69, 0.71, 0.79], "900 K": [0.78, 0.78, 0.79, 0.84]}, "seebeck_mass_in_electron_masses": {"300 K": [1.2, 1.5, 2.5, 3.4], "600 K": [2.8, 2.9, 3.0, 3.3], "900 K": [3.1, 3.1, 3.1, 3.2]}, "highest_power_factor_over_relaxation_time_1e10_W_per_m_K2_s": {"300 K": 35, "600 K": 90, "900 K": 140}, "doping_at_that_power_factor_per_cm3": {"300 K": 7e+20, "600 K": 1e+21, "900 K": 1e+21}, "seebeck_coefficient_at_that_power_factor_microvolt_per_K": {"300 K": -111, "600 K": -159, "900 K": -201}, "gap_of_these_bands_eV": 0.89}, "ground_state": {"method": "r²SCAN", "program": "dft", "energy_above_hull_meV_per_atom": 0, "magnetic_order": "none"}, "notes_on_the_results": {"notes": ["The bands are r²SCAN's, corrected by a fit to HSE06's own levels at 40 k-points. Near the edges the fit misses a point that is left out of it by about 3 meV, on average.", "The bands have a gap of 0.89 eV, against a gap of 0.58 eV in r²SCAN with spin–orbit coupling.", "Within 0.3 eV of their bottom, the conduction bands have minima at Γ (one valley), at a point near k = (0.5, 0, 0.31) (6 valleys, 0.08 eV higher) and at M (3 valleys, 0.15 eV higher). Here k is in the reciprocal axes of the conventional cell. Valleys with a barrier of under 15 meV between them count as one. Where two bands cross, the interpolation can make the crossing look like a valley.", "The sums count the calculated bands' states within 1.2 eV of the band edges, with BoltzTraP2's limit on the Fermi function's argument (fd._FD_XMAX) set to 60. For the second set, our script finds the mean squared velocity at each energy in bins of 0.005 meV, on up to eight randomly shifted k-meshes.", "BoltzTraP2 interpolated the bands from 364 k-points that symmetry leaves distinct, and misses further points near the edges by about 1 meV. The crystal's lattice planes lie up to 8.3 Å apart, so each k-point near a band edge was put on a line of 20 across the zone, at right angles to those planes. As a check, the sums were repeated with lines of half as many, and with a Fourier series that is smoother from one line to the next, each time with other random shifts. That changes the given tables of Seebeck coefficients and conductivities by 5% or less, with a coefficient's size taken as at least 86 μV/K and at most 500. Any that it changes by over 5%, or doesn't give, is null, as is an axis's coefficient wherever its conductivity is. So is any mass or power factor that rests on one, or itself changes by over 10%, or whose best doping isn't settled.", "The undoped crystal's own electrons and holes change the coefficient by 10 μV/K or more up to 10¹⁸ per cm³ at 900 K, and the second set's often at heavier doping and lower temperature too. Those values hang on the gap, and on giving electrons and holes the same relaxation time.", "The undoped values hang on the gap, and the coefficient above all on the assumption that electrons and holes have the same relaxation time. At 600 K they hold only for a perfect crystal, since a real one's defects can outnumber so few carriers. At 300 K so few carriers cross the gap that they aren't given.", "The highest power factor is sought among the dopings of 10¹⁷ to 10²¹ per cm³ that give the coefficient the carriers' own sign, and leave the Fermi level within 0.5 eV of the gap. At 600 and 900 K it is still rising at one of those limits.", "The remaining notes are on the crystal's structure and ground state.", "At its size, the gap in r²SCAN is typically 20 to 40% too narrow, by our tests, and can be under half the real one."]}, "run_times": {"this_property": ["r²SCAN+SOC single point with band energies, 5 runs (6 atoms, 196 k-points): from 6 s (bands at 36 k-points) to 38 s (bands at 119 k-points) on 16 vCPUs, summing to 1.7 min.", "r²SCAN+SOC single point with band energies, 2 runs (6 atoms, 196 k-points): 14 s (bands at 10 k-points) and 15 s (bands at 12 k-points) on 4 vCPUs (AMD EPYC).", "Gaussian-process model of a hybrid's correction to the bands, 3 runs: 2 s each on 4 vCPUs (Intel Xeon), summing to 6 s.", "HSE06+SOC single point with band energies, 2 runs (6 atoms, 75 k-points, light settings): 65 s (bands at 12 k-points) and 70 s (bands at 18 k-points) on 16 vCPUs (AMD EPYC).", "BoltzTraP2, band interpolation and Boltzmann transport, 3 runs (6 atoms, 7 bands): from 25 s to 41 s (both of those: 364 irreducible k-points) on 4 vCPUs (AMD EPYC), summing to 1.7 min.", "BoltzTraP2, band interpolation and search for valleys (6 atoms, 7 bands, 132 irreducible k-points): 15 s on 4 vCPUs (AMD EPYC).", "Together these used 74 vCPU-minutes."]}}